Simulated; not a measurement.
{"formula": "Sc2O2S", "space_group": "P6_3/mmc", "property": "point defect", "of": {"defect": "interstitial Sc"}, "method": {"name": "HSE06 supercell at one k-point, with the atoms held where r²SCAN left them after a search in PBEsol, and corrected for its size", "program": "VASP 6.6.1, with our DFT code for the band gap and the permittivities, and pydefect 0.10.1 for the correction", "known_error": "This sort of defect wasn't checked systematically, but donors' levels deeper than 0.1 eV were 0.3 eV from measured ones on average, and anion vacancies' 0.5 eV."}, "notes": ["Charges from +3 to −1 were calculated, in a supercell of 90 atoms whose images lie 10.6 Å apart. There, at one mean-value k-point, away from Γ, VASP relaxed 13 defect structures with PBEsol, and then, with r²SCAN, the best at each charge that the defect held. A relaxation stops, often at its first step in the second functional, once it is predicted to gain under 4 meV more in the first or 8 meV in the second, and that gain is counted. One that runs out of steps may have up to 50 meV left. The size correction (after Kumagai and Oba) uses a static permittivity of 15.2 to 19.6 by axis.", "VASP then ran HSE06 on five of the defect's structures and on the perfect cell, with the atoms held. Those are the states that were stable in r²SCAN or might become so, with any other spin that lay lowest in PBEsol but that neither of the two could hold, and the hybrid hasn't tested any other charge. The valence-band top is the perfect cell's highest level, moved by r²SCAN's step from its k-point to the true top, and the gap of 3.2 eV is HSE06's by our DFT code.", "Where Sc has a partly filled d or f shell, its levels are less sure, since its structures and spins come from semilocal functionals, and a hybrid too can misplace such a shell.", "Each charge's spin was chosen at a k-point that splits degenerate levels, and in PBEsol unless another came close there, so a higher one may be the true one. Only its likeliest places were calculated, so a lower one may have been missed. Only the nearest neighbours are listed, so longer bonds may be left out.", "The remaining notes are on the crystal's structure and ground state.", "The gap in r²SCAN is typically 20 to 30% too narrow, by our tests."], "caution": "Some of these results are doubtful; see the notes after them.", "structure": {"cell": {"a": 3.528, "c": 12.543}, "sites": [["Sc", "4f", "1/3", "2/3", 0.1065], ["O", "4f", "1/3", "2/3", 0.5652], ["S", "2b", 0, 0, 0.25]], "relaxed_in": "r²SCAN", "starting_structure": "a measured one from the Crystallography Open Database"}, "values": {"host_band_gap_eV": 3.18, "stable_charges": [3, 2, 1, 0], "transition_levels": [{"charges": "+3/+2", "above_valence_band_eV": 2.16, "below_conduction_band_eV": 1.03}, {"charges": "+2/+1", "above_valence_band_eV": 2.19, "below_conduction_band_eV": 1.0}, {"charges": "+1/0", "above_valence_band_eV": 2.99, "below_conduction_band_eV": 0.19}]}, "ground_state": {"method": "r²SCAN", "program": "our DFT code", "energy_above_hull_meV_per_atom": 0, "magnetic_order": "none"}, "notes_on_the_results": {"notes": ["As the Fermi level rises through the gap, the defect's charge goes from +3 to +2, then +1, then 0. (+3/+2) lies 2.16 eV above the valence-band top and 1.03 eV below the conduction-band bottom. (+2/+1) lies 2.19 eV above the valence-band top and 1.00 eV below the conduction-band bottom. (+1/0) lies 2.99 eV above the valence-band top and 0.19 eV below the conduction-band bottom. No negative state was found to be stable in the gap (though the crossing (0/−1) lies only 0.13 eV inside the conduction band).", "Counting from the valence-band top, the study from r²SCAN's energies, in the same gap, has (+3/+1) at 1.88 eV; (+1/0) at 2.65 eV; (0/−1) at 2.95 eV.", "At a charge of +3, it has 2 O at 2.07 Å and 3 S at 2.27 Å. At a charge of +2, with one unpaired electron and 48% of the atoms' spin on one Sc, it has 2 O at 2.14 Å and 3 S at 2.26 to 2.32 Å. At a charge of +1, with two unpaired electrons and 45% of the atoms' spin on one Sc, it has 6 O at 2.18 Å and 6 Sc at 2.65 Å. At a charge of 0, with one unpaired electron and 36% of the atoms' spin on one Sc, it has 6 O at 2.18 Å and 6 Sc at 2.64 Å.", "The charge +2 is stable by only 0.01 eV, which is within this method's error, so it may not be stable at all. HSE06 often makes so wide a gap too narrow, by a few tenths of an eV or, in the widest, by over 2 eV, so levels may lie further from one edge or both than is given, and one just inside the true gap may be missed."]}, "run_times": {"this_property": ["Our DFT code, r²SCAN single point (10 atoms, 98 k-points): 7 s on 4 vCPUs (AMD EPYC).", "Our DFT code, HSE06 single point with band energies (10 atoms, 98 k-points, bands at 1 k-point): 37 s on 16 vCPUs (AMD EPYC).", "Our DFT code, r²SCAN single point with band energies (10 atoms, 192 k-points, bands at 4 k-points): 7 s on 4 vCPUs (AMD EPYC).", "Our DFT code, r²SCAN DFPT Γ-point phonons, permittivity and Born charges with their ground state (10 atoms, 98 k-points, further k-points of its own for the field's response): 21 s on 16 vCPUs (AMD EPYC).", "pydefect, finite-size charge corrections, 20 runs: 2 to 3 s each on 4 vCPUs, summing to 42 s.", "Its runs, timed or not, include those on the perfect crystal, and the semilocal search for the defect's structures."]}}